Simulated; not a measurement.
{"formula": "La3GaO6", "space_group": "Cmc2_1", "property": "Raman spectrum", "method": {"name": "harmonic modes at Γ, from force constants, Born charges and Raman tensors by perturbation theory in r²SCAN, with Placzek's formula for a powder's areas at 532 nm and 300 K, off resonance", "program": "The DFT code, with our own scripts for the modes, their symmetries and their areas", "known_error": "In our tests on 40 insulators, half of 110 measured Raman lines were met within 1.4%, and nine in ten within 7%; the line of largest area was the one that is measured strongest in 8 of 10 crystals (whose spectra we took from memory), and no efficiency was set against a measured one."}, "notes": ["Strongest means of largest area. Widths aren't calculated, and a narrow line may stand taller.", "Only a few kinds of bond are examined in naming a mode's motion, so it may also stretch others.", "Polar modes are given at their transverse frequencies, with only the Raman area that is scattered within about 15 cm⁻¹ of those. Their longitudinal and oblique waves scatter at other frequencies, and are left out of the lines, the total and the shares.", "The remaining notes are on the crystal's structure and ground state.", "The gap in r²SCAN is typically 20 to 30% too narrow, by our tests."], "caution": "Some of these results are doubtful; see the notes after them.", "values": {"lines_allowed_by_symmetry": 57, "strongest_line_cm-1": 357, "strongest_line_percent_of_area": 11, "strongest_line_efficiency_1e-9_per_cm_per_sr": 55, "total_efficiency_1e-9_per_cm_per_sr": 490, "lines": [{"frequency_cm-1": 65, "symmetry": "A2", "area_percent_of_strongest": 7, "kinetic_energy_and_motion": "La 82%"}, {"frequency_cm-1": 95, "symmetry": "B1", "area_percent_of_strongest": 9, "kinetic_energy_and_motion": "La 96%"}, {"frequency_cm-1": 102, "symmetry": "B1", "area_percent_of_strongest": "<1", "kinetic_energy_and_motion": "La 89%"}, {"frequency_cm-1": 106, "symmetry": "B2", "area_percent_of_strongest": 9, "kinetic_energy_and_motion": "La 93%"}, {"frequency_cm-1": 110, "symmetry": "A1", "area_percent_of_strongest": 15, "kinetic_energy_and_motion": "La 89%"}, {"frequency_cm-1": 111, "symmetry": "A2", "area_percent_of_strongest": 3, "kinetic_energy_and_motion": "La 95%"}, {"frequency_cm-1": 121, "symmetry": "A1", "area_percent_of_strongest": 12, "kinetic_energy_and_motion": "La 58%, Ga 33%"}, {"frequency_cm-1": 125, "symmetry": "A1", "area_percent_of_strongest": "<1", "kinetic_energy_and_motion": "La 92%"}, {"frequency_cm-1": 128, "symmetry": "B2", "area_percent_of_strongest": "<1", "kinetic_energy_and_motion": "La 93%"}, {"frequency_cm-1": 131, "symmetry": "A2", "area_percent_of_strongest": 3, "kinetic_energy_and_motion": "La 84%, O 15%"}, {"frequency_cm-1": 137, "symmetry": "A2", "area_percent_of_strongest": 10, "kinetic_energy_and_motion": "La 58%, Ga 30%"}, {"frequency_cm-1": 141, "symmetry": "B1", "area_percent_of_strongest": 7, "kinetic_energy_and_motion": "Ga 36%, La 36%, O 28%; shifts GaO₄ groups"}, {"frequency_cm-1": 153, "symmetry": "B2", "area_percent_of_strongest": 6, "kinetic_energy_and_motion": "Ga 41%, La 39%, O 20%; shifts GaO₄ groups"}, {"frequency_cm-1": 154, "symmetry": "A1", "area_percent_of_strongest": 17, "kinetic_energy_and_motion": "O 56%, La 22%, Ga 22%; stretches La–O"}, {"frequency_cm-1": 159, "symmetry": "A2", "area_percent_of_strongest": "<1", "kinetic_energy_and_motion": "La 61%, Ga 20%, O 19%"}, {"frequency_cm-1": 164, "symmetry": "B2", "area_percent_of_strongest": 8, "kinetic_energy_and_motion": "Ga 44%, La 36%, O 21%; shifts GaO₄ groups"}, {"frequency_cm-1": 179, "symmetry": "A1", "area_percent_of_strongest": 10, "kinetic_energy_and_motion": "La 50%, Ga 27%, O 22%"}, {"frequency_cm-1": 185, "symmetry": "B2", "area_percent_of_strongest": 1, "kinetic_energy_and_motion": "La 93%"}, {"frequency_cm-1": 192, "symmetry": "B1", "area_percent_of_strongest": 2, "kinetic_energy_and_motion": "O 88%; turns GaO₄ groups"}, {"frequency_cm-1": 193, "symmetry": "A2", "area_percent_of_strongest": 54, "kinetic_energy_and_motion": "O 91%; turns GaO₄ groups"}, {"frequency_cm-1": 212, "symmetry": "A1", "area_percent_of_strongest": 26, "kinetic_energy_and_motion": "O 64%, La 19%, Ga 16%; stretches La–O"}, {"frequency_cm-1": 218, "symmetry": "B1", "area_percent_of_strongest": 5, "kinetic_energy_and_motion": "La 80%, O 16%"}, {"frequency_cm-1": 225, "symmetry": "B2", "area_percent_of_strongest": "<1", "kinetic_energy_and_motion": "La 56%, O 22%, Ga 22%"}, {"frequency_cm-1": 229, "symmetry": "A1", "area_percent_of_strongest": 2, "kinetic_energy_and_motion": "La 77%, O 16%"}, {"frequency_cm-1": 237, "symmetry": "A2", "area_percent_of_strongest": 3, "kinetic_energy_and_motion": "O 86%; turns GaO₄ groups"}, {"frequency_cm-1": 267, "symmetry": "A1", "area_percent_of_strongest": 5, "kinetic_energy_and_motion": "O 89%; stretches La–O"}, {"frequency_cm-1": 268, "symmetry": "B1", "area_percent_of_strongest": 8, "kinetic_energy_and_motion": "O 94%; stretches La–O"}, {"frequency_cm-1": 268, "symmetry": "B2", "area_percent_of_strongest": 6, "kinetic_energy_and_motion": "O 94%; turns GaO₄ groups"}, {"frequency_cm-1": 285, "symmetry": "B1", "area_percent_of_strongest": 37, "kinetic_energy_and_motion": "O 85%; stretches La–O"}, {"frequency_cm-1": 286, "symmetry": "B2", "area_percent_of_strongest": 13, "kinetic_energy_and_motion": "O 83%; bends GaO₄ groups"}, {"frequency_cm-1": 287, "symmetry": "B1", "area_percent_of_strongest": 8, "kinetic_energy_and_motion": "O 94%; stretches La–O"}, {"frequency_cm-1": 295, "symmetry": "A1", "area_percent_of_strongest": 25, "kinetic_energy_and_motion": "O 94%; stretches La–O"}, {"frequency_cm-1": 298, "symmetry": "A2", "area_percent_of_strongest": 2, "kinetic_energy_and_motion": "O 97%; stretches La–O"}, {"frequency_cm-1": 299, "symmetry": "B1", "area_percent_of_strongest": 39, "kinetic_energy_and_motion": "O 88%; stretches La–O"}, {"frequency_cm-1": 301, "symmetry": "A2", "area_percent_of_strongest": "<1", "kinetic_energy_and_motion": "O 97%; stretches La–O"}, {"frequency_cm-1": 302, "symmetry": "A1", "area_percent_of_strongest": 29, "kinetic_energy_and_motion": "O 83%; bends GaO₄ groups"}, {"frequency_cm-1": 302, "symmetry": "B2", "area_percent_of_strongest": 31, "kinetic_energy_and_motion": "O 90%; bends GaO₄ groups"}, {"frequency_cm-1": 326, "symmetry": "A2", "area_percent_of_strongest": 42, "kinetic_energy_and_motion": "O 92%; bends GaO₄ groups"}, {"frequency_cm-1": 339, "symmetry": "A1", "area_percent_of_strongest": 11, "kinetic_energy_and_motion": "O 95%; stretches La–O"}, {"frequency_cm-1": 344, "symmetry": "B1", "area_percent_of_strongest": 100, "kinetic_energy_and_motion": "O 98%; stretches La–O"}, {"frequency_cm-1": 354, "symmetry": "A1", "area_percent_of_strongest": 27, "kinetic_energy_and_motion": "O 79%, Ga 21%; bends GaO₄ groups"}, {"frequency_cm-1": 357, "symmetry": "B2", "area_percent_of_strongest": 100, "kinetic_energy_and_motion": "O 98%; stretches La–O"}, {"frequency_cm-1": 378, "symmetry": "A2", "area_percent_of_strongest": "<1", "kinetic_energy_and_motion": "O 95%; stretches La–O"}, {"frequency_cm-1": 381, "symmetry": "B2", "area_percent_of_strongest": 23, "kinetic_energy_and_motion": "O 83%; bends GaO₄ groups"}, {"frequency_cm-1": 450, "symmetry": "B1", "area_percent_of_strongest": "<1", "kinetic_energy_and_motion": "O 89%; stretches La–O"}, {"frequency_cm-1": 482, "symmetry": "B2", "area_percent_of_strongest": "<1", "kinetic_energy_and_motion": "O 96%; stretches La–O"}, {"frequency_cm-1": 485, "symmetry": "A2", "area_percent_of_strongest": 99, "kinetic_energy_and_motion": "O 97%; stretches La–O"}, {"frequency_cm-1": 505, "symmetry": "A1", "area_percent_of_strongest": 10, "kinetic_energy_and_motion": "O 97%; stretches La–O"}, {"frequency_cm-1": 516, "symmetry": "B2", "area_percent_of_strongest": 3, "kinetic_energy_and_motion": "O 92%; stretches La–O"}, {"frequency_cm-1": 538, "symmetry": "B2", "area_percent_of_strongest": 2, "kinetic_energy_and_motion": "O 87%; stretches Ga–O antisymmetrically"}, {"frequency_cm-1": 541, "symmetry": "A1", "area_percent_of_strongest": 2, "kinetic_energy_and_motion": "O 84%, Ga 16%; stretches Ga–O antisymmetrically"}, {"frequency_cm-1": 547, "symmetry": "B1", "area_percent_of_strongest": 2, "kinetic_energy_and_motion": "O 93%; stretches Ga–O antisymmetrically"}, {"frequency_cm-1": 563, "symmetry": "A2", "area_percent_of_strongest": "<1", "kinetic_energy_and_motion": "O 88%; stretches Ga–O antisymmetrically"}, {"frequency_cm-1": 581, "symmetry": "A1", "area_percent_of_strongest": 7, "kinetic_energy_and_motion": "O 85%, Ga 15%; stretches Ga–O antisymmetrically"}, {"frequency_cm-1": 599, "symmetry": "B2", "area_percent_of_strongest": "<1", "kinetic_energy_and_motion": "O 92%; stretches Ga–O antisymmetrically"}, {"frequency_cm-1": 623, "symmetry": "A1", "area_percent_of_strongest": 57, "kinetic_energy_and_motion": "O 99%; stretches Ga–O symmetrically"}, {"frequency_cm-1": 641, "symmetry": "B2", "area_percent_of_strongest": 3, "kinetic_energy_and_motion": "O 97%; stretches Ga–O"}], "optical_modes_by_where_symmetry_allows_them": {"Raman": "13A2", "Raman and infrared": "16A1 + 12B1 + 16B2"}, "mean_electronic_permittivity": 4.02}, "structure": {"cell": {"a": 9.404, "b": 11.829, "c": 5.684}, "sites": [["La", "4a", 0, 0.1053, 0], ["La", "8b", 0.1937, 0.3929, 0.0375], ["Ga", "4a", 0, 0.3085, 0.5752], ["O", "4a", 0, 0.286, 0.2537], ["O", "4a", 0, 0.4547, 0.6992], ["O", "8b", 0.1516, 0.2402, 0.7365], ["O", "8b", 0.159, 0.0114, 0.2719]], "relaxed_in": "r²SCAN", "starting_structure": "a calculated one from the Materials Project"}, "ground_state": {"method": "r²SCAN", "program": "dft", "energy_above_hull_meV_per_atom": 0, "magnetic_order": "none"}, "notes_on_the_results": {"notes": ["The line at 344 cm⁻¹ is 100% as strong as the strongest, so a small error could make them change places.", "In the vibration at 357 cm⁻¹, with the largest move of an atom taken as 0.1 Å, the first-order changes of length include −0.07 to +0.07 Å for La–O (2.34 to 2.75 Å long, and changing most at 2.38).", "For the three strongest lines, the sites with at least 15% of the kinetic energy are: O4 (90%) in the B2 line at 357 cm⁻¹; O4 (56%) and O3 (30%) in the B1 line at 344 cm⁻¹; O4 (76%) and O3 (19%) in the A2 line at 485 cm⁻¹. An element's sites are numbered in the structure's order.", "A separate calculation of its harmonic spectrum, by frozen waves, found no imaginary mode at its own wavevectors."]}, "run_times": {"this_property": ["r²SCAN DFPT Γ-point phonons, permittivity and Born charges with their ground state (20 atoms, 32 k-points, further k-points of its own for the field's response): 55 s on 16 vCPUs (AMD EPYC).", "r²SCAN DFPT Raman tensors and χ⁽²⁾ with their ground state (20 atoms, 12 k-points, 36-point k-mesh for the density and further k-points of its own for the field's response): 73 s on 16 vCPUs (AMD EPYC).", "Together these used 34 vCPU-minutes."]}}